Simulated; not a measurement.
{"formula": "Rh2HfGe", "space_group": "Cmcm", "property": "electric field gradients and quadrupole couplings", "method": {"name": "r²SCAN", "program": "dft", "known_error": "In our tests on 74 crystals, 83 quadrupole couplings of various elements lay typically 10% from the measured ones, and within 25% four times in five, though small ones can be far off."}, "notes": ["The gradients are for atoms at rest. Vzz is the tensor's principal value of largest size. A coupling is the size of eQVzz/h, for the isotope's tabulated quadrupole moment Q (Stone, IAEA, INDC(NDS)-0833, 2021).", "Spin–orbit coupling is left out, which can move the gradients at and beside Hf. In our tests it moved some heavy elements' by next to nothing, and Bi's in Bi₂Se₃ by over half."], "caution": "Some of these results are doubtful; see the notes after them.", "structure": {"cell": {"a": 3.263, "b": 10.782, "c": 7.18}, "sites": [["Rh", "8f", 0, 0.1301, 0.047], ["Hf", "4c", 0, 0.4716, 0.25], ["Ge", "4c", 0, 0.746, 0.25]], "relaxed_in": "r²SCAN", "starting_structure": "a calculated one from the Open Quantum Materials Database"}, "values": {"sites": {"Rh": {"Vzz_1e21_V_per_m2": 6.87, "asymmetry": 0.44}, "Hf": {"Vzz_1e21_V_per_m2": 15.7, "asymmetry": 0.52, "isotope": "177Hf", "quadrupole_coupling_size_MHz": 1280, "highest_NQR_line_MHz": 266}, "Ge": {"Vzz_1e21_V_per_m2": 6.96, "asymmetry": 0.82, "Vzz_axis": "along a", "isotope": "73Ge", "quadrupole_coupling_size_MHz": 33.0, "highest_NQR_line_MHz": 5.18}}}, "ground_state": {"method": "r²SCAN", "program": "dft", "energy_above_hull_meV_per_atom": 48, "magnetic_order": "none"}, "notes_on_the_results": {"notes": ["By Löwdin's projections, Ge's p orbital along the axis of Vzz holds 0.89 electrons, and the two across it 1.02 each on average. These counts move charge from anions to cations, so they compare only between sites with like neighbours, and to about 0.03 electron. In our tests an imbalance of under 0.2 electron followed the gradient poorly.", "At Rh and Hf, a coarser mesh of k-points may change the gradient by up to a quarter, or by 0.04 × 10²¹ V/m² where it is small.", "Where the asymmetry is near 1, Vzz's sign and axis say little."]}, "run_times": {"this_property": ["r²SCAN single point with electric field gradients, 2 runs (8 atoms): 15 s (1,470 k-points) and 23 s (3,240 k-points) on 16 vCPUs (AMD EPYC).", "r²SCAN single point (8 atoms, 750 k-points): 29 s on 4 vCPUs (AMD EPYC).", "Together these used 12 vCPU-minutes."]}}